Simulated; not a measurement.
{"material": "amorphous Zr₀.₉Hf₀.₁O₂ on GaN", "family": "amorphous insulators on GaN and silicon carbide", "design": {"channel": "GaN", "host": "Zr", "guest": "Hf", "share": 0.1, "nitrogen": 0}, "what": "one periodic stack of amorphous Zr₀.₉Hf₀.₁O₂ and GaN(0001), with two interfaces", "formula": "Ga120Hf4Zr31H18N120O79", "method": "Quenched from the melt with the learned potential PET-MAD, and partly relaxed in r²SCAN with the channel's inner planes held. The barriers use this stack's line-up, HSE06 edges for the channel, and dielectric-dependent PBE0 edges for the vibrating glass. The channel is two mirrored halves, whose backs are capped with hydrogen and face each other across a gap.", "check_against_measurements": {"summary": "Barriers for holes were compared with 18 photoemission values from three groups, mostly of simple oxides on GaN. A change of insulator within one group's values was 0.63 eV off, against 1.03 eV for predicting no change, but among the metal oxides alone it was hardly better than predicting no change. Barriers for electrons failed the same check (1.6 eV off, no better than no change), and oxynitrides, the interface's own dipole and the other properties are unchecked.", "properties": {"barrier for holes": {"bar": "missed, with an error in a change of 0.63 eV, where 0.5 was allowed and predicting no change gives 1.03", "least_change_taken_as_resolved": "0.65 eV"}}, "failed": {"barrier for electrons": "an error in a change of 1.63 eV, against a bar of 0.50 and 1.60 for predicting no change"}}, "caveats": ["The hybrid's gaps of these glasses can miss those of real films by about 2 eV either way. Silica's is 9.9 eV against a measured 8.9 (Afanas'ev and Stesmans, 2000), and MgO's barriers on GaN are 2.3 eV for holes and 0.1 for electrons, against a measured 1.2 and 2.8 (Supardan and colleagues, 2019)."], "caution": "Some of these results are doubtful; see the notes after them.", "against_photoemission": "This very pair wasn't compared. In the check's ZrO₂ on GaN, the insulator's conduction edge over the channel's valence edge is 0.32 eV below one group's measured value, and the barrier for holes is 0.75 eV above one group's measured value. This design may miss by another amount.", "quench_ps": 13.8, "barriers_ev": {"electrons": 1.384, "holes": 1.038}, "r2scan_gap_at_one_k_point_ev": 2.32, "largest_force_left_ev_angstrom": 0.056, "structure_from_learned_potential": {"lattice_angstrom": [[9.567, 5.524, 0.0], [-9.567, 5.524, 0.0], [0.0, 0.0, 44.941]], "sites_fractional": [["Ga", 0.0041, 0.4975, 0.623], ["Ga", 0.1673, 0.8312, 0.6246], ["Ga", 0.0003, 0.9993, 0.6247], ["Ga", 0.1661, 0.3266, 0.6239], ["Ga", 0.3364, 0.6654, 0.6236], ["Ga", 0.3375, 0.1662, 0.6256], ["Ga", 0.5043, 0.5009, 0.6268], ["Ga", 0.6699, 0.8355, 0.6247], ["Ga", 0.5031, 0.0041, 0.6234], ["Ga", 0.6691, 0.3345, 0.625], ["Ga", 0.8364, 0.6679, 0.6231], ["Ga", 0.837, 0.1705, 0.6229], ["N", 0.1711, 0.6669, 0.6096], ["N", 0.3342, 0.9994, 0.6105], ["N", 0.1695, 0.162, 0.6103], ["N", 0.3353, 0.4971, 0.6109], ["N", 0.5025, 0.8354, 0.6105], ["N", 0.5011, 0.334, 0.6109], ["N", 0.6664, 0.6675, 0.6104], ["N", 0.8355, 0.0012, 0.6102], ["N", 0.6682, 0.1691, 0.6097], ["N", 0.8359, 0.4989, 0.61], ["N", 0.0024, 0.835, 0.61], ["N", 0.006, 0.333, 0.6085], ["Ga", 0.1674, 0.6669, 0.5665], ["Ga", 0.3331, 0.0, 0.5669], ["Ga", 0.1672, 0.1658, 0.5668], ["Ga", 0.3338, 0.4993, 0.5671], ["Ga", 0.5005, 0.8337, 0.5667], ["Ga", 0.4999, 0.3336, 0.5673], ["Ga", 0.6658, 0.6664, 0.5669], ["Ga", 0.8337, 1.0, 0.5667], ["Ga", 0.6668, 0.1674, 0.5664], ["Ga", 0.8334, 0.4994, 0.5666], ["Ga", 0.0006, 0.8339, 0.5667], ["Ga", 0.0012, 0.3335, 0.5659], ["N", 0.0, 0.5, 0.5523], ["N", 0.1667, 0.8333, 0.5523], ["N", 0.0, 0.0, 0.5523], ["N", 0.1667, 0.3333, 0.5523], ["N", 0.3333, 0.6667, 0.5523], ["N", 0.3333, 0.1667, 0.5523], ["N", 0.5, 0.5, 0.5523], ["N", 0.6667, 0.8333, 0.5523], ["N", 0.5, 0.0, 0.5523], ["N", 0.6667, 0.3333, 0.5523], ["N", 0.8333, 0.6667, 0.5523], ["N", 0.8333, 0.1667, 0.5523], ["Ga", 0.0, 0.5, 0.5087], ["Ga", 0.1667, 0.8333, 0.5087], ["Ga", 0.0, 0.0, 0.5087], ["Ga", 0.1667, 0.3333, 0.5087], ["Ga", 0.3333, 0.6667, 0.5087], ["Ga", 0.3333, 0.1667, 0.5087], ["Ga", 0.5, 0.5, 0.5087], ["Ga", 0.6667, 0.8333, 0.5087], ["Ga", 0.5, 0.0, 0.5087], ["Ga", 0.6667, 0.3333, 0.5087], ["Ga", 0.8333, 0.6667, 0.5087], ["Ga", 0.8333, 0.1667, 0.5087], ["N", 0.1667, 0.6667, 0.4945], ["N", 0.3333, 1.0, 0.4945], ["N", 0.1667, 0.1667, 0.4945], ["N", 0.3333, 0.5, 0.4945], ["N", 0.5, 0.8333, 0.4945], ["N", 0.5, 0.3333, 0.4945], ["N", 0.6667, 0.6667, 0.4945], ["N", 0.8333, 1.0, 0.4945], ["N", 0.6667, 0.1667, 0.4945], ["N", 0.8333, 0.5, 0.4945], ["N", 0.0, 0.8333, 0.4945], ["N", 1.0, 0.3333, 0.4945], ["Ga", 0.1667, 0.6667, 0.4509], ["Ga", 0.3333, 1.0, 0.4509], ["Ga", 0.1667, 0.1667, 0.4509], ["Ga", 0.3333, 0.5, 0.4509], ["Ga", 0.5, 0.8333, 0.4509], ["Ga", 0.5, 0.3333, 0.4509], ["Ga", 0.6667, 0.6667, 0.4509], ["Ga", 0.8333, 1.0, 0.4509], ["Ga", 0.6667, 0.1667, 0.4509], ["Ga", 0.8333, 0.5, 0.4509], ["Ga", 0.0, 0.8333, 0.4509], ["Ga", 1.0, 0.3333, 0.4509], ["N", 0.0, 0.5, 0.4367], ["N", 0.1667, 0.8333, 0.4367], ["N", 0.0, 0.0, 0.4367], ["N", 0.1667, 0.3333, 0.4367], ["N", 0.3333, 0.6667, 0.4367], ["N", 0.3333, 0.1667, 0.4367], ["N", 0.5, 0.5, 0.4367], ["N", 0.6667, 0.8333, 0.4367], ["N", 0.5, 0.0, 0.4367], ["N", 0.6667, 0.3333, 0.4367], ["N", 0.8333, 0.6667, 0.4367], ["N", 0.8333, 0.1667, 0.4367], ["Ga", 0.0, 0.5, 0.3932], ["Ga", 0.1667, 0.8333, 0.3932], ["Ga", 0.0, 0.0, 0.3932], ["Ga", 0.1667, 0.3333, 0.3932], ["Ga", 0.3333, 0.6667, 0.3932], ["Ga", 0.3333, 0.1667, 0.3932], ["Ga", 0.5, 0.5, 0.3932], ["Ga", 0.6667, 0.8333, 0.3932], ["Ga", 0.5, 0.0, 0.3932], ["Ga", 0.6667, 0.3333, 0.3932], ["Ga", 0.8333, 0.6667, 0.3932], ["Ga", 0.8333, 0.1667, 0.3932], ["N", 0.1667, 0.6667, 0.3789], ["N", 0.3333, 1.0, 0.3789], ["N", 0.1667, 0.1667, 0.3789], ["N", 0.3333, 0.5, 0.3789], ["N", 0.5, 0.8333, 0.3789], ["N", 0.5, 0.3333, 0.3789], ["N", 0.6667, 0.6667, 0.3789], ["N", 0.8333, 1.0, 0.3789], ["N", 0.6667, 0.1667, 0.3789], ["N", 0.8333, 0.5, 0.3789], ["N", 0.0, 0.8333, 0.3789], ["N", 1.0, 0.3333, 0.3789], ["H", 0.3333, 1.0, 0.3562], ["H", 0.1667, 0.1667, 0.3562], ["H", 0.3333, 0.5, 0.3562], ["H", 0.5, 0.8333, 0.3562], ["H", 0.6667, 0.6667, 0.3562], ["H", 0.6667, 0.1667, 0.3562], ["H", 0.8333, 0.5, 0.3562], ["H", 0.0, 0.8333, 0.3562], ["H", 1.0, 0.3333, 0.3562], ["Ga", 0.0007, 0.4971, 0.9981], ["Ga", 0.1722, 0.8356, 0.998], ["Ga", 0.0001, 0.0023, 0.0], ["Ga", 0.1688, 0.3369, 0.0007], ["Ga", 0.3313, 0.6679, 0.9999], ["Ga", 0.331, 0.1649, 0.9991], ["Ga", 0.4983, 0.4991, 0.9994], ["Ga", 0.6676, 0.8344, 0.9977], ["Ga", 0.5051, 0.0028, 0.0009], ["Ga", 0.6618, 0.3311, 0.0017], ["Ga", 0.8338, 0.6666, 0.0069], ["Ga", 0.8332, 0.1668, 0.0013], ["N", 0.1632, 0.6672, 0.0137], ["N", 0.335, 0.001, 0.0138], ["N", 0.1656, 0.167, 0.0142], ["N", 0.336, 0.5051, 0.0148], ["N", 0.5013, 0.832, 0.0136], ["N", 0.4952, 0.332, 0.0148], ["N", 0.6665, 0.6671, 0.0136], ["N", 0.8331, 0.9982, 0.0144], ["N", 0.6683, 0.1677, 0.0158], ["N", 0.835, 0.4995, 0.0137], ["N", 0.0035, 0.8347, 0.0131], ["N", 0.0, 0.3334, 0.0145], ["Ga", 0.1662, 0.6668, 0.0572], ["Ga", 0.3338, 0.0006, 0.0574], ["Ga", 0.167, 0.1672, 0.0576], ["Ga", 0.3337, 0.5009, 0.0577], ["Ga", 0.5002, 0.8329, 0.0573], ["Ga", 0.4986, 0.3328, 0.0577], ["Ga", 0.6646, 0.6668, 0.058], ["Ga", 0.8331, 0.9996, 0.0576], ["Ga", 0.6669, 0.1662, 0.0584], ["Ga", 0.8341, 0.4983, 0.0582], ["Ga", 0.0027, 0.8355, 0.058], ["Ga", 0.0002, 0.3334, 0.0577], ["N", 0.0, 0.5, 0.072], ["N", 0.1667, 0.8333, 0.072], ["N", 0.0, 0.0, 0.072], ["N", 0.1667, 0.3333, 0.072], ["N", 0.3333, 0.6667, 0.072], ["N", 0.3333, 0.1667, 0.072], ["N", 0.5, 0.5, 0.072], ["N", 0.6667, 0.8333, 0.072], ["N", 0.5, 0.0, 0.072], ["N", 0.6667, 0.3333, 0.072], ["N", 0.8333, 0.6667, 0.072], ["N", 0.8333, 0.1667, 0.072], ["Ga", 0.0, 0.5, 0.1156], ["Ga", 0.1667, 0.8333, 0.1156], ["Ga", 0.0, 0.0, 0.1156], ["Ga", 0.1667, 0.3333, 0.1156], ["Ga", 0.3333, 0.6667, 0.1156], ["Ga", 0.3333, 0.1667, 0.1156], ["Ga", 0.5, 0.5, 0.1156], ["Ga", 0.6667, 0.8333, 0.1156], ["Ga", 0.5, 0.0, 0.1156], ["Ga", 0.6667, 0.3333, 0.1156], ["Ga", 0.8333, 0.6667, 0.1156], ["Ga", 0.8333, 0.1667, 0.1156], ["N", 0.1667, 0.6667, 0.1298], ["N", 0.3333, 1.0, 0.1298], ["N", 0.1667, 0.1667, 0.1298], ["N", 0.3333, 0.5, 0.1298], ["N", 0.5, 0.8333, 0.1298], ["N", 0.5, 0.3333, 0.1298], ["N", 0.6667, 0.6667, 0.1298], ["N", 0.8333, 1.0, 0.1298], ["N", 0.6667, 0.1667, 0.1298], ["N", 0.8333, 0.5, 0.1298], ["N", 0.0, 0.8333, 0.1298], ["N", 1.0, 0.3333, 0.1298], ["Ga", 0.1667, 0.6667, 0.1734], ["Ga", 0.3333, 1.0, 0.1734], ["Ga", 0.1667, 0.1667, 0.1734], ["Ga", 0.3333, 0.5, 0.1734], ["Ga", 0.5, 0.8333, 0.1734], ["Ga", 0.5, 0.3333, 0.1734], ["Ga", 0.6667, 0.6667, 0.1734], ["Ga", 0.8333, 1.0, 0.1734], ["Ga", 0.6667, 0.1667, 0.1734], ["Ga", 0.8333, 0.5, 0.1734], ["Ga", 0.0, 0.8333, 0.1734], ["Ga", 1.0, 0.3333, 0.1734], ["N", 0.0, 0.5, 0.1876], ["N", 0.1667, 0.8333, 0.1876], ["N", 0.0, 0.0, 0.1876], ["N", 0.1667, 0.3333, 0.1876], ["N", 0.3333, 0.6667, 0.1876], ["N", 0.3333, 0.1667, 0.1876], ["N", 0.5, 0.5, 0.1876], ["N", 0.6667, 0.8333, 0.1876], ["N", 0.5, 0.0, 0.1876], ["N", 0.6667, 0.3333, 0.1876], ["N", 0.8333, 0.6667, 0.1876], ["N", 0.8333, 0.1667, 0.1876], ["Ga", 0.0, 0.5, 0.2312], ["Ga", 0.1667, 0.8333, 0.2312], ["Ga", 0.0, 0.0, 0.2312], ["Ga", 0.1667, 0.3333, 0.2312], ["Ga", 0.3333, 0.6667, 0.2312], ["Ga", 0.3333, 0.1667, 0.2312], ["Ga", 0.5, 0.5, 0.2312], ["Ga", 0.6667, 0.8333, 0.2312], ["Ga", 0.5, 0.0, 0.2312], ["Ga", 0.6667, 0.3333, 0.2312], ["Ga", 0.8333, 0.6667, 0.2312], ["Ga", 0.8333, 0.1667, 0.2312], ["N", 0.1667, 0.6667, 0.2454], ["N", 0.3333, 1.0, 0.2454], ["N", 0.1667, 0.1667, 0.2454], ["N", 0.3333, 0.5, 0.2454], ["N", 0.5, 0.8333, 0.2454], ["N", 0.5, 0.3333, 0.2454], ["N", 0.6667, 0.6667, 0.2454], ["N", 0.8333, 1.0, 0.2454], ["N", 0.6667, 0.1667, 0.2454], ["N", 0.8333, 0.5, 0.2454], ["N", 0.0, 0.8333, 0.2454], ["N", 1.0, 0.3333, 0.2454], ["H", 0.3333, 1.0, 0.2681], ["H", 0.1667, 0.1667, 0.2681], ["H", 0.3333, 0.5, 0.2681], ["H", 0.5, 0.8333, 0.2681], ["H", 0.6667, 0.6667, 0.2681], ["H", 0.6667, 0.1667, 0.2681], ["H", 0.8333, 0.5, 0.2681], ["H", 0.0, 0.8333, 0.2681], ["H", 1.0, 0.3333, 0.2681], ["O", 0.2596, 0.3445, 0.7735], ["Zr", 0.3618, 0.3324, 0.9346], ["O", 0.2693, 0.4283, 0.8551], ["O", 0.7237, 0.238, 0.7131], ["Zr", 0.3716, 0.8686, 0.932], ["O", 0.1938, 0.8634, 0.9564], ["O", 0.6899, 0.8438, 0.9571], ["Zr", 0.5557, 0.1641, 0.8124], ["O", 0.6727, 0.859, 0.6662], ["O", 0.1531, 0.8062, 0.6648], ["O", 0.9946, 0.3803, 0.7553], ["O", 0.0093, 0.9527, 0.7233], ["Hf", 0.0901, 0.73, 0.8745], ["O", 0.6684, 0.63, 0.8873], ["Zr", 0.1289, 0.4918, 0.8463], ["O", 0.2006, 0.7028, 0.8394], ["O", 0.3598, 0.0269, 0.839], ["Zr", 0.1394, 0.2232, 0.8766], ["O", 0.7178, 0.8848, 0.8885], ["O", 0.3622, 0.664, 0.6655], ["O", 0.0678, 0.8827, 0.8496], ["O", 0.0114, 0.4802, 0.9575], ["Zr", 0.1878, 0.0101, 0.8165], ["Zr", 0.8627, 0.8147, 0.871], ["O", 0.7542, 0.3644, 0.9029], ["O", 0.7027, 0.3918, 0.8106], ["O", 0.1798, 0.8936, 0.7803], ["Zr", 0.7028, 0.5708, 0.8032], ["O", 0.3405, 0.1474, 0.6679], ["O", 0.8936, 0.5167, 0.7074], ["O", 0.0057, 0.9652, 0.7914], ["Zr", 0.829, 0.002, 0.9341], ["O", 0.8525, 0.2102, 0.6619], ["O", 0.7836, 0.126, 0.907], ["O", 0.6488, 0.3151, 0.9622], ["O", 0.4469, 0.9546, 0.7867], ["Zr", 0.7229, 0.523, 0.6932], ["O", 0.7637, 0.739, 0.8307], ["O", 0.5427, 0.4958, 0.7723], ["O", 0.537, 0.4815, 0.8338], ["O", 0.0241, 0.4935, 0.6632], ["Hf", 0.1217, 0.9674, 0.9285], ["O", 0.9938, 0.9933, 0.9583], ["O", 0.2425, 0.1305, 0.9002], ["O", 0.7339, 0.6985, 0.7164], ["O", 0.3897, 0.2009, 0.7912], ["O", 0.5095, 0.0157, 0.6656], ["Zr", 0.3479, 0.3919, 0.8168], ["Zr", 0.169, 0.5055, 0.934], ["O", 0.9952, 0.0035, 0.6669], ["Zr", 0.3194, 0.4715, 0.6878], ["O", 0.8815, 0.6148, 0.8633], ["Zr", 0.8001, 0.0965, 0.8642], ["Zr", 0.3127, 0.8863, 0.7478], ["O", 0.2752, 0.5363, 0.8066], ["O", 0.2508, 0.8971, 0.8993], ["O", 0.3032, 0.6784, 0.9589], ["O", 0.9744, 0.4192, 0.8178], ["Zr", 0.4964, 0.854, 0.689], ["O", 0.5106, 0.0679, 0.9076], ["Zr", 0.5894, 0.6854, 0.7489], ["Hf", 0.5202, 0.1766, 0.6964], ["O", 0.1032, 0.7716, 0.7306], ["Zr", 0.9216, 0.3278, 0.6959], ["O", 0.8885, 0.9982, 0.8435], ["Zr", 0.3925, 0.2918, 0.7507], ["Zr", 0.1105, 0.6602, 0.694], ["O", 0.5065, 0.0104, 0.7238], ["Zr", 0.5349, 0.7082, 0.8813], ["Zr", 0.9878, 0.8154, 0.7591], ["O", 0.4871, 0.3331, 0.9004], ["O", 0.822, 0.6623, 0.6631], ["O", 0.1469, 0.4826, 0.71], ["O", 0.6488, 0.3378, 0.6662], ["O", 0.6874, 0.2173, 0.7739], ["O", 0.9938, 0.2744, 0.8644], ["O", 0.3146, 0.7709, 0.7112], ["O", 0.8699, 0.108, 0.7145], ["O", 0.2553, 0.2868, 0.7171], ["Zr", 0.3884, 0.7649, 0.8076], ["O", 0.2221, 0.1937, 0.8373], ["O", 0.2973, 0.1538, 0.958], ["Zr", 0.2044, 0.487, 0.7565], ["O", 0.9826, 0.7964, 0.9061], ["O", 0.1108, 0.5634, 0.891], ["O", 0.8007, 0.0515, 0.777], ["O", 0.4945, 0.7631, 0.8438], ["Zr", 0.1751, 0.1079, 0.6948], ["Zr", 0.8672, 0.4102, 0.7831], ["O", 0.8903, 0.6053, 0.7782], ["O", 0.8196, 0.1528, 0.9603], ["O", 0.5625, 0.773, 0.786], ["O", 0.1781, 0.3025, 0.6649], ["O", 0.4087, 0.7353, 0.9075], ["O", 0.5171, 0.0025, 0.9601], ["O", 0.2293, 0.3728, 0.9083], ["O", 0.3998, 0.5606, 0.7301], ["O", 0.9839, 0.0374, 0.9007], ["O", 0.1951, 0.3667, 0.9607], ["Hf", 0.4074, 0.1226, 0.8803], ["O", 0.5512, 0.3537, 0.7199], ["Zr", 0.7088, 0.0851, 0.743], ["Zr", 0.6852, 0.2094, 0.9329], ["Zr", 0.6785, 0.4481, 0.8762], ["O", 0.6344, 0.87, 0.7239], ["O", 0.5661, 0.2564, 0.8542], ["O", 0.4908, 0.4866, 0.959], ["O", 0.3257, 0.0941, 0.7262], ["Zr", 0.8316, 0.9153, 0.6986], ["O", 0.6693, 0.0913, 0.8345], ["Zr", 0.8047, 0.9134, 0.8023], ["O", 0.7795, 0.7556, 0.7725], ["O", 0.2711, 0.6941, 0.767], ["O", 0.4984, 0.498, 0.6686]]}, "structure_after_r2scan": {"lattice_angstrom": [[9.567, 5.524, 0.0], [-9.567, 5.524, 0.0], [0.0, 0.0, 44.941]], "sites_fractional": [["Ga", 0.0025, 0.4972, 0.6231], ["Ga", 0.1654, 0.8302, 0.6247], ["Ga", 0.9984, 0.9987, 0.6249], ["Ga", 0.1645, 0.3268, 0.6237], ["Ga", 0.3346, 0.6647, 0.6236], ["Ga", 0.3351, 0.1649, 0.6256], ["Ga", 0.5019, 0.5001, 0.6266], ["Ga", 0.6681, 0.835, 0.6247], ["Ga", 0.5012, 0.0036, 0.6234], ["Ga", 0.6668, 0.3337, 0.6251], ["Ga", 0.8341, 0.6672, 0.6233], ["Ga", 0.8354, 0.1705, 0.6233], ["N", 0.1694, 0.6662, 0.6096], ["N", 0.3324, 0.9986, 0.6104], ["N", 0.1676, 0.1614, 0.6104], ["N", 0.3339, 0.497, 0.6107], ["N", 0.5009, 0.8351, 0.6105], ["N", 0.4991, 0.3331, 0.6109], ["N", 0.6647, 0.6671, 0.6104], ["N", 0.834, 0.0012, 0.6104], ["N", 0.6666, 0.1687, 0.6097], ["N", 0.8341, 0.4985, 0.6102], ["N", 0.0006, 0.8342, 0.6101], ["N", 0.0039, 0.3327, 0.6086], ["Ga", 0.1672, 0.6668, 0.5665], ["Ga", 0.3329, 0.9999, 0.5669], ["Ga", 0.167, 0.1657, 0.5669], ["Ga", 0.3337, 0.4994, 0.5671], ["Ga", 0.5003, 0.8337, 0.5668], ["Ga", 0.4996, 0.3335, 0.5673], ["Ga", 0.6657, 0.6664, 0.567], ["Ga", 0.8336, 0.0002, 0.5668], ["Ga", 0.6667, 0.1674, 0.5665], ["Ga", 0.8332, 0.4994, 0.5668], ["Ga", 0.0003, 0.8338, 0.5668], ["Ga", 0.001, 0.3335, 0.566], ["N", 0.0, 0.5, 0.5523], ["N", 0.1667, 0.8333, 0.5523], ["N", 0.0, 0.0, 0.5523], ["N", 0.1667, 0.3333, 0.5523], ["N", 0.3333, 0.6667, 0.5523], ["N", 0.3333, 0.1667, 0.5523], ["N", 0.5, 0.5, 0.5523], ["N", 0.6667, 0.8333, 0.5523], ["N", 0.5, 0.0, 0.5523], ["N", 0.6667, 0.3333, 0.5523], ["N", 0.8333, 0.6667, 0.5523], ["N", 0.8333, 0.1667, 0.5523], ["Ga", 0.0, 0.5, 0.5087], ["Ga", 0.1667, 0.8333, 0.5087], ["Ga", 0.0, 0.0, 0.5087], ["Ga", 0.1667, 0.3333, 0.5087], ["Ga", 0.3333, 0.6667, 0.5087], ["Ga", 0.3333, 0.1667, 0.5087], ["Ga", 0.5, 0.5, 0.5087], ["Ga", 0.6667, 0.8333, 0.5087], ["Ga", 0.5, 0.0, 0.5087], ["Ga", 0.6667, 0.3333, 0.5087], ["Ga", 0.8333, 0.6667, 0.5087], ["Ga", 0.8333, 0.1667, 0.5087], ["N", 0.1667, 0.6667, 0.4945], ["N", 0.3333, 1.0, 0.4945], ["N", 0.1667, 0.1667, 0.4945], ["N", 0.3333, 0.5, 0.4945], ["N", 0.5, 0.8333, 0.4945], ["N", 0.5, 0.3333, 0.4945], ["N", 0.6667, 0.6667, 0.4945], ["N", 0.8333, 1.0, 0.4945], ["N", 0.6667, 0.1667, 0.4945], ["N", 0.8333, 0.5, 0.4945], ["N", 0.0, 0.8333, 0.4945], ["N", 1.0, 0.3333, 0.4945], ["Ga", 0.1667, 0.6667, 0.4509], ["Ga", 0.3333, 1.0, 0.4509], ["Ga", 0.1667, 0.1667, 0.4509], ["Ga", 0.3333, 0.5, 0.4509], ["Ga", 0.5, 0.8333, 0.4509], ["Ga", 0.5, 0.3333, 0.4509], ["Ga", 0.6667, 0.6667, 0.4509], ["Ga", 0.8333, 1.0, 0.4509], ["Ga", 0.6667, 0.1667, 0.4509], ["Ga", 0.8333, 0.5, 0.4509], ["Ga", 0.0, 0.8333, 0.4509], ["Ga", 1.0, 0.3333, 0.4509], ["N", 0.0, 0.5, 0.4367], ["N", 0.1667, 0.8333, 0.4367], ["N", 0.0, 0.0, 0.4367], ["N", 0.1667, 0.3333, 0.4367], ["N", 0.3333, 0.6667, 0.4367], ["N", 0.3333, 0.1667, 0.4367], ["N", 0.5, 0.5, 0.4367], ["N", 0.6667, 0.8333, 0.4367], ["N", 0.5, 0.0, 0.4367], ["N", 0.6667, 0.3333, 0.4367], ["N", 0.8333, 0.6667, 0.4367], ["N", 0.8333, 0.1667, 0.4367], ["Ga", 0.0, 0.5, 0.3932], ["Ga", 0.1667, 0.8333, 0.3932], ["Ga", 0.0, 0.0, 0.3932], ["Ga", 0.1667, 0.3333, 0.3932], ["Ga", 0.3333, 0.6667, 0.3932], ["Ga", 0.3333, 0.1667, 0.3932], ["Ga", 0.5, 0.5, 0.3932], ["Ga", 0.6667, 0.8333, 0.3932], ["Ga", 0.5, 0.0, 0.3932], ["Ga", 0.6667, 0.3333, 0.3932], ["Ga", 0.8333, 0.6667, 0.3932], ["Ga", 0.8333, 0.1667, 0.3932], ["N", 0.1667, 0.6667, 0.3789], ["N", 0.3333, 1.0, 0.3789], ["N", 0.1667, 0.1667, 0.3789], ["N", 0.3333, 0.5, 0.3789], ["N", 0.5, 0.8333, 0.3789], ["N", 0.5, 0.3333, 0.3789], ["N", 0.6667, 0.6667, 0.3789], ["N", 0.8333, 1.0, 0.3789], ["N", 0.6667, 0.1667, 0.3789], ["N", 0.8333, 0.5, 0.3789], ["N", 0.0, 0.8333, 0.3789], ["N", 1.0, 0.3333, 0.3789], ["H", 0.3333, 1.0, 0.3562], ["H", 0.1667, 0.1667, 0.3562], ["H", 0.3333, 0.5, 0.3562], ["H", 0.5, 0.8333, 0.3562], ["H", 0.6667, 0.6667, 0.3562], ["H", 0.6667, 0.1667, 0.3562], ["H", 0.8333, 0.5, 0.3562], ["H", 0.0, 0.8333, 0.3562], ["H", 1.0, 0.3333, 0.3562], ["Ga", 0.0018, 0.4984, 0.9977], ["Ga", 0.1712, 0.8356, 0.9979], ["Ga", 0.9991, 0.0023, 0.9998], ["Ga", 0.1685, 0.3375, 0.0002], ["Ga", 0.3311, 0.6686, 0.0002], ["Ga", 0.3299, 0.1648, 0.9991], ["Ga", 0.4976, 0.4992, 0.9992], ["Ga", 0.6665, 0.8347, 0.9978], ["Ga", 0.5041, 0.0029, 0.0007], ["Ga", 0.6617, 0.3315, 0.0012], ["Ga", 0.8332, 0.6666, 0.0064], ["Ga", 0.8326, 0.1675, 0.0007], ["N", 0.1629, 0.6678, 0.0139], ["N", 0.3343, 0.001, 0.0139], ["N", 0.1648, 0.1675, 0.0141], ["N", 0.3356, 0.5053, 0.0147], ["N", 0.5009, 0.833, 0.0138], ["N", 0.4951, 0.3322, 0.0146], ["N", 0.666, 0.6672, 0.0136], ["N", 0.8326, 0.9992, 0.0143], ["N", 0.6677, 0.1679, 0.0155], ["N", 0.835, 0.4998, 0.0135], ["N", 0.0027, 0.8349, 0.0131], ["N", 0.9998, 0.334, 0.0142], ["Ga", 0.166, 0.6668, 0.0572], ["Ga", 0.3338, 0.0006, 0.0573], ["Ga", 0.1669, 0.1674, 0.0574], ["Ga", 0.3336, 0.5009, 0.0576], ["Ga", 0.5001, 0.8331, 0.0573], ["Ga", 0.4985, 0.3328, 0.0576], ["Ga", 0.6645, 0.6668, 0.0579], ["Ga", 0.833, 1.0, 0.0574], ["Ga", 0.6668, 0.1662, 0.0582], ["Ga", 0.8342, 0.4983, 0.058], ["Ga", 0.0026, 0.8354, 0.0579], ["Ga", 0.0002, 0.3334, 0.0574], ["N", 0.0, 0.5, 0.072], ["N", 0.1667, 0.8333, 0.072], ["N", 0.0, 0.0, 0.072], ["N", 0.1667, 0.3333, 0.072], ["N", 0.3333, 0.6667, 0.072], ["N", 0.3333, 0.1667, 0.072], ["N", 0.5, 0.5, 0.072], ["N", 0.6667, 0.8333, 0.072], ["N", 0.5, 0.0, 0.072], ["N", 0.6667, 0.3333, 0.072], ["N", 0.8333, 0.6667, 0.072], ["N", 0.8333, 0.1667, 0.072], ["Ga", 0.0, 0.5, 0.1156], ["Ga", 0.1667, 0.8333, 0.1156], ["Ga", 0.0, 0.0, 0.1156], ["Ga", 0.1667, 0.3333, 0.1156], ["Ga", 0.3333, 0.6667, 0.1156], ["Ga", 0.3333, 0.1667, 0.1156], ["Ga", 0.5, 0.5, 0.1156], ["Ga", 0.6667, 0.8333, 0.1156], ["Ga", 0.5, 0.0, 0.1156], ["Ga", 0.6667, 0.3333, 0.1156], ["Ga", 0.8333, 0.6667, 0.1156], ["Ga", 0.8333, 0.1667, 0.1156], ["N", 0.1667, 0.6667, 0.1298], ["N", 0.3333, 1.0, 0.1298], ["N", 0.1667, 0.1667, 0.1298], ["N", 0.3333, 0.5, 0.1298], ["N", 0.5, 0.8333, 0.1298], ["N", 0.5, 0.3333, 0.1298], ["N", 0.6667, 0.6667, 0.1298], ["N", 0.8333, 1.0, 0.1298], ["N", 0.6667, 0.1667, 0.1298], ["N", 0.8333, 0.5, 0.1298], ["N", 0.0, 0.8333, 0.1298], ["N", 1.0, 0.3333, 0.1298], ["Ga", 0.1667, 0.6667, 0.1734], ["Ga", 0.3333, 1.0, 0.1734], ["Ga", 0.1667, 0.1667, 0.1734], ["Ga", 0.3333, 0.5, 0.1734], ["Ga", 0.5, 0.8333, 0.1734], ["Ga", 0.5, 0.3333, 0.1734], ["Ga", 0.6667, 0.6667, 0.1734], ["Ga", 0.8333, 1.0, 0.1734], ["Ga", 0.6667, 0.1667, 0.1734], ["Ga", 0.8333, 0.5, 0.1734], ["Ga", 0.0, 0.8333, 0.1734], ["Ga", 1.0, 0.3333, 0.1734], ["N", 0.0, 0.5, 0.1876], ["N", 0.1667, 0.8333, 0.1876], ["N", 0.0, 0.0, 0.1876], ["N", 0.1667, 0.3333, 0.1876], ["N", 0.3333, 0.6667, 0.1876], ["N", 0.3333, 0.1667, 0.1876], ["N", 0.5, 0.5, 0.1876], ["N", 0.6667, 0.8333, 0.1876], ["N", 0.5, 0.0, 0.1876], ["N", 0.6667, 0.3333, 0.1876], ["N", 0.8333, 0.6667, 0.1876], ["N", 0.8333, 0.1667, 0.1876], ["Ga", 0.0, 0.5, 0.2312], ["Ga", 0.1667, 0.8333, 0.2312], ["Ga", 0.0, 0.0, 0.2312], ["Ga", 0.1667, 0.3333, 0.2312], ["Ga", 0.3333, 0.6667, 0.2312], ["Ga", 0.3333, 0.1667, 0.2312], ["Ga", 0.5, 0.5, 0.2312], ["Ga", 0.6667, 0.8333, 0.2312], ["Ga", 0.5, 0.0, 0.2312], ["Ga", 0.6667, 0.3333, 0.2312], ["Ga", 0.8333, 0.6667, 0.2312], ["Ga", 0.8333, 0.1667, 0.2312], ["N", 0.1667, 0.6667, 0.2454], ["N", 0.3333, 1.0, 0.2454], ["N", 0.1667, 0.1667, 0.2454], ["N", 0.3333, 0.5, 0.2454], ["N", 0.5, 0.8333, 0.2454], ["N", 0.5, 0.3333, 0.2454], ["N", 0.6667, 0.6667, 0.2454], ["N", 0.8333, 1.0, 0.2454], ["N", 0.6667, 0.1667, 0.2454], ["N", 0.8333, 0.5, 0.2454], ["N", 0.0, 0.8333, 0.2454], ["N", 1.0, 0.3333, 0.2454], ["H", 0.3333, 1.0, 0.2681], ["H", 0.1667, 0.1667, 0.2681], ["H", 0.3333, 0.5, 0.2681], ["H", 0.5, 0.8333, 0.2681], ["H", 0.6667, 0.6667, 0.2681], ["H", 0.6667, 0.1667, 0.2681], ["H", 0.8333, 0.5, 0.2681], ["H", 0.0, 0.8333, 0.2681], ["H", 1.0, 0.3333, 0.2681], ["O", 0.2522, 0.3396, 0.7732], ["Zr", 0.3626, 0.3318, 0.9345], ["O", 0.2679, 0.4244, 0.8546], ["O", 0.7201, 0.237, 0.7134], ["Zr", 0.3674, 0.8674, 0.932], ["O", 0.1911, 0.8633, 0.9564], ["O", 0.6854, 0.8438, 0.9574], ["Zr", 0.5516, 0.1594, 0.8121], ["O", 0.6697, 0.8586, 0.6661], ["O", 0.1531, 0.8071, 0.6649], ["O", 0.9878, 0.3764, 0.7539], ["O", 0.0049, 0.9497, 0.7233], ["Hf", 0.0848, 0.7248, 0.874], ["O", 0.6616, 0.6239, 0.8869], ["Zr", 0.1279, 0.4882, 0.8458], ["O", 0.1959, 0.6989, 0.839], ["O", 0.353, 0.02, 0.8385], ["Zr", 0.1399, 0.2238, 0.8767], ["O", 0.7121, 0.8787, 0.8889], ["O", 0.3596, 0.6638, 0.6654], ["O", 0.0619, 0.8768, 0.8494], ["O", 0.0176, 0.4873, 0.9572], ["Zr", 0.1804, 0.0051, 0.8163], ["Zr", 0.8553, 0.8078, 0.8707], ["O", 0.7482, 0.3574, 0.9016], ["O", 0.7036, 0.3893, 0.8112], ["O", 0.1762, 0.893, 0.7798], ["Zr", 0.6993, 0.5664, 0.803], ["O", 0.3371, 0.146, 0.6678], ["O", 0.8902, 0.5153, 0.7069], ["O", 0.9974, 0.9569, 0.7921], ["Zr", 0.8246, 0.0, 0.9339], ["O", 0.8485, 0.2106, 0.6622], ["O", 0.7736, 0.1183, 0.9067], ["O", 0.651, 0.3173, 0.9617], ["O", 0.4432, 0.9523, 0.7866], ["Zr", 0.7191, 0.5223, 0.6933], ["O", 0.7597, 0.7326, 0.8304], ["O", 0.5356, 0.4929, 0.7731], ["O", 0.5351, 0.4745, 0.834], ["O", 0.0238, 0.4946, 0.6633], ["Hf", 0.116, 0.9643, 0.928], ["O", 0.9897, 0.9895, 0.9583], ["O", 0.2387, 0.1274, 0.9002], ["O", 0.7289, 0.6956, 0.7168], ["O", 0.3868, 0.2025, 0.7913], ["O", 0.5063, 0.0149, 0.6655], ["Zr", 0.347, 0.387, 0.8161], ["Zr", 0.1743, 0.5102, 0.9335], ["O", 0.9929, 0.0013, 0.6669], ["Zr", 0.3162, 0.47, 0.6879], ["O", 0.8765, 0.6097, 0.8635], ["Zr", 0.7972, 0.095, 0.8638], ["Zr", 0.3095, 0.8844, 0.7478], ["O", 0.2765, 0.5351, 0.8062], ["O", 0.2438, 0.8911, 0.8992], ["O", 0.3052, 0.6821, 0.9595], ["O", 0.9787, 0.4168, 0.8161], ["Zr", 0.4938, 0.8539, 0.6889], ["O", 0.503, 0.063, 0.9072], ["Zr", 0.5849, 0.6836, 0.7492], ["Hf", 0.5177, 0.1756, 0.6966], ["O", 0.1001, 0.7702, 0.7305], ["Zr", 0.9188, 0.3293, 0.6961], ["O", 0.8793, 0.9908, 0.8436], ["Zr", 0.3877, 0.2905, 0.7504], ["Zr", 0.1095, 0.66, 0.694], ["O", 0.5034, 0.0091, 0.7236], ["Zr", 0.528, 0.7025, 0.8818], ["Zr", 0.9827, 0.8118, 0.759], ["O", 0.4833, 0.3276, 0.9002], ["O", 0.8183, 0.6628, 0.6633], ["O", 0.145, 0.4824, 0.7101], ["O", 0.6458, 0.3368, 0.6663], ["O", 0.684, 0.2133, 0.774], ["O", 0.992, 0.2712, 0.8642], ["O", 0.3129, 0.7693, 0.7113], ["O", 0.8641, 0.1033, 0.7141], ["O", 0.2525, 0.2839, 0.7164], ["Zr", 0.3843, 0.7627, 0.8078], ["O", 0.2189, 0.1897, 0.8374], ["O", 0.2967, 0.155, 0.9582], ["Zr", 0.1988, 0.4839, 0.7569], ["O", 0.9771, 0.7947, 0.9058], ["O", 0.1072, 0.5591, 0.8903], ["O", 0.8017, 0.049, 0.7762], ["O", 0.4879, 0.7563, 0.8443], ["Zr", 0.1717, 0.1031, 0.695], ["Zr", 0.8633, 0.4067, 0.7827], ["O", 0.8854, 0.6012, 0.7776], ["O", 0.8189, 0.1538, 0.9598], ["O", 0.5611, 0.7743, 0.7862], ["O", 0.1761, 0.3053, 0.6645], ["O", 0.3961, 0.7249, 0.9079], ["O", 0.5139, 0.0032, 0.9599], ["O", 0.2329, 0.3749, 0.908], ["O", 0.3946, 0.5545, 0.7306], ["O", 0.9813, 0.0402, 0.901], ["O", 0.1959, 0.369, 0.9604], ["Hf", 0.4004, 0.1162, 0.8796], ["O", 0.5472, 0.3532, 0.7198], ["Zr", 0.7063, 0.083, 0.7429], ["Zr", 0.6801, 0.2067, 0.9322], ["Zr", 0.6718, 0.4429, 0.8752], ["O", 0.6295, 0.8665, 0.7239], ["O", 0.5595, 0.2485, 0.8538], ["O", 0.4906, 0.4868, 0.9588], ["O", 0.3225, 0.0924, 0.7263], ["Zr", 0.8277, 0.913, 0.6987], ["O", 0.6659, 0.085, 0.8338], ["Zr", 0.7954, 0.9087, 0.8023], ["O", 0.773, 0.751, 0.7725], ["O", 0.2679, 0.692, 0.7672], ["O", 0.4951, 0.4981, 0.6683]]}, "definitions": "The barrier for holes is the channel's valence edge less the insulator's, and that for electrons is the insulator's conduction edge less the channel's. By our own rule, the glass's valence edge passes over one filled level for every 20 anions, which in oxides usually puts it 0.2 to 0.7 eV under the highest, and with nitrogen can put it further. Its conduction edge passes over up to as many empty levels that are spread over fewer than ten atoms.", "notes_on_the_results": {"known_limit": "Against 12 measured cases on GaN and SiC, ten of this method's conduction edges were within about 0.8 eV, as often high as low. MgO's was about 3 eV too low, and that of an oxide of Al and Ti 1.5 eV too high. So a change in the barrier for electrons between insulators was no better than predicting none. "}, "run_times": ["r²SCAN and HSE06 on the channel's crystal (4 atoms): 11 s on 16 vCPUs (Intel Xeon).", "melt, quench and vibrations of the glass with PET-MAD, 6 runs (99 atoms): 2,124 to 2,845 s each on 4 vCPUs (AMD EPYC).", "r²SCAN relaxation of the glass in the DFT code, 6 runs (99 atoms): 138 to 307 s each on 16 vCPUs (AMD EPYC).", "levels of the glass in the DFT code, once with HSE06 and twice with dielectric-dependent PBE0, 6 runs (99 atoms): 221 to 571 s each on 16 vCPUs (AMD EPYC, Intel Xeon).", "melt and quench of the insulator on the channel with PET-MAD, 10 runs (282 atoms): 1,167 to 2,170 s each on 16 vCPUs (AMD EPYC, Intel Xeon).", "r²SCAN relaxation of the stack in the DFT code, 10 runs (372 atoms): 311 to 715 s each on 16 vCPUs (AMD EPYC, Intel Xeon)."]}